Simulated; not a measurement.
{"formula": "Ho2Se3", "space_group": "Fddd", "property": "Bader charges", "method": {"name": "r²SCAN+rVV10, with Bader's analysis of the density", "program": "our DFT code", "known_error": "In our tests on ten compounds of lanthanides with 4f in the core, our DFT code's charge on the lanthanide was 0.03 to 0.08 e higher than VASP's, and no other element's differed by more."}, "notes": ["A Bader charge is not an oxidation state: in a salt it's usually smaller, and in an alloy it also counts how the atoms share the space.", "Our own script averages the atoms' charges, and gives any maximum of the density on a bond between two like atoms of a non-metal or metalloid to those atoms.", "The remaining notes are on the crystal's structure and ground state.", "Ho is calculated as trivalent, with its 4f electrons held in the core, so their moment and levels are left out. Its PAW file is pslibrary's, regenerated with an added f projector that was set by agreement with VASP.", "The gap in r²SCAN+rVV10 is typically 20 to 30% too narrow, by our tests."], "values": {"mean_charges_e": {"Ho": 1.89, "Se": -1.26}, "mean_basin_volumes_Å3": {"Ho": 15.8, "Se": 35.7}}, "structure": {"origin_choice": 2, "cell": {"a": 8.101, "b": 11.363, "c": 24.185}, "sites": [["Ho", "16g", 0.125, 0.125, 0.0409], ["Ho", "16g", 0.125, 0.125, 0.3776], ["Se", "16e", 0.369, 0.125, 0.125], ["Se", "32h", 0.1185, 0.3731, 0.2064]], "relaxed_in": "r²SCAN+rVV10", "starting_structure": "a calculated one from the Materials Project"}, "ground_state": {"method": "r²SCAN+rVV10", "program": "our DFT code", "energy_above_hull_meV_per_atom": 0, "magnetic_order_without_4f_moments": "none"}, "run_times": {"this_property": ["Our DFT code, r²SCAN+rVV10 single point with Bader charges (20 atoms, 96 k-points): 31 s on 16 vCPUs (AMD EPYC)."]}}